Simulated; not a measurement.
{"formula": "PtTe2Br", "space_group": "C2/m", "property": "relaxed structure and formation energy", "method": {"name": "r²SCAN+rVV10", "program": "dft"}, "notes": ["The values with spin–orbit coupling rest on a further run, with no atom moved. All the others leave it out.", "The hull is built from a list of measured and predicted phases of these elements, in the same method. Most of those were relaxed by a learned potential and then loosely by DFT, which in a few left the potential's cell as it was.", "In our tests the cohesive energies of 22 transition metals missed by 0.4 eV per atom on average, and a compound carries its elements' errors in proportion.", "The states at the Fermi level are averaged over about 0.1 eV.", "The formation energy is relative to fcc Pt, trigonal Te and solid Br₂."], "values": {"formation_energy_eV_per_atom": -0.432, "energy_above_hull_meV_per_atom": 10, "cohesive_energy_eV_per_atom": 3.58, "band_gap_eV": 0.0, "states_at_fermi_level_per_eV_per_atom": 0.4, "unenhanced_sommerfeld_coefficient_mJ_per_K2_per_mol_of_atoms": 0.94, "density_g_per_cm3": 8.44, "volume_Å3_per_atom": 26.09, "magnetic_order": "none", "formation_energy_with_spin_orbit_eV_per_atom": -0.422, "band_gap_with_spin_orbit_eV": 0.0, "states_at_fermi_level_with_spin_orbit_per_eV_per_atom": 0.41, "dimensions_of_bonding": 3, "is_polar": false, "nearest_neighbours_Å": {"Pt–Te": 2.68, "Te–Br": 3.31}, "neighbours": {"Pt": "6 Te at 2.68 Å [PtTe₆ octahedron, angles 82 to 98°]", "Te": "3 Pt at 2.68 Å and 3 Br (1 at 3.31 and 2 at 3.33 Å)", "Br": "6 Te (2 at 3.31 and 4 at 3.33 Å)"}, "lowest_mixture_of_other_formulas": [{"formula": "Pt2Te4Br", "space_group": "R-3m", "share_of_atoms": 0.778, "formation_energy_eV_per_atom": -0.45, "structure_is_by_analogy": true}, {"formula": "TeBr4", "space_group": "C2/c", "share_of_atoms": 0.139, "formation_energy_eV_per_atom": -0.4, "structure_is_from": "the Materials Project"}, {"formula": "PtTeBr", "space_group": "P4_2/mmc", "share_of_atoms": 0.083, "formation_energy_eV_per_atom": -0.429, "structure_is_from": "OQMD"}], "energy_above_that_mixture_meV_per_atom": 10}, "structure": {"cell": {"a": 7.003, "b": 4.044, "c": 7.723, "beta": 107.35}, "sites": [["Pt", "2a", 0, 0, 0], ["Te", "4i", 0.2746, 0, 0.8208], ["Br", "2d", 0, 0.5, 0.5]], "relaxed_in": "r²SCAN+rVV10", "before_relaxation": {"source": "a calculated one from the Open Quantum Materials Database", "space_group": "C2/m", "cell": {"a": 7.094, "b": 4.087, "c": 7.62, "beta": 102.99}, "sites": [["Pt", "2a", 0, 0, 0], ["Te", "4i", 0.2945, 0, 0.8217], ["Br", "2d", 0, 0.5, 0.5]]}}, "notes_on_the_results": {"notes": ["DFT reaches this structure both by itself and after a learned potential has taken the relaxation's first steps. No distortion of lower symmetry was looked for, except any that an order of spins or orbitals brings, so the crystal may be unstable against one.", "The crystal's structure is within 0.1 Å of space group R-3m.", "Through its 6 Te, Pt shares edges with 6 Pt. That count leaves out Br.", "Another structure of this formula, one from Alexandria in space group C2/m, lies 3 meV per atom below the crystal, which counts as a tie, and its volume is about 6% larger.", "No lower state came from starting with parallel or opposed spins."], "on_the_method": {"known_error": "On compounds with a large volume per atom in our tests, it missed measured formation enthalpies by 0.06 eV per atom and volumes by 1.7% on average. Its competing phases and elements may have used any of our builds. Put on one zero, their energies agreed within 0.13 meV per atom in nine of ten, but about one magnetic run in fifty ended in another state."}}, "run_times": {"relaxation_and_ground_state": ["The learned potential PET-MAD, first guess at the structure, which DFT may not use (4 atoms): 12 s on 4 vCPUs (AMD EPYC).", "r²SCAN+rVV10 single point, 15 runs (4 atoms): from 7 s (100 k-points, spin-polarised) to 15 s (324 k-points, spin-polarised, light settings) on 4 vCPUs (Intel Xeon), summing to 2.5 min.", "r²SCAN+rVV10 single point, 8 runs (8 atoms, spin-polarised, light settings): from 7 s (162 k-points) to 12 s (192 k-points) on 16 vCPUs, summing to 73 s.", "r²SCAN+rVV10 relaxation, 4 runs (4 atoms): from 13 s (405 k-points, 7 steps) to 62 s (2,160 k-points, 8 steps) on 16 vCPUs, summing to 2.3 min.", "r²SCAN+rVV10 relaxation, 2 runs (4 atoms): 8 s (144 k-points, 5 steps) and 12 s (147 k-points, 7 steps) on 4 vCPUs (Intel Xeon).", "r²SCAN+rVV10 single point with band energies (4 atoms, 500 k-points, bands at 554 k-points): 9 s on 16 vCPUs (AMD EPYC).", "r²SCAN+rVV10 single point with density of states (4 atoms, 1,344 k-points): 9 s on 16 vCPUs (AMD EPYC).", "r²SCAN+rVV10+SOC single point with density of states (4 atoms, 1,344 k-points): 30 s on 16 vCPUs (AMD EPYC).", "Together these used 81 vCPU-minutes."]}}